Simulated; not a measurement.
{"formula": "SrMg2Ag2", "space_group": "I4/mmm", "property": "relaxed structure and formation energy", "method": {"name": "r²SCAN", "program": "dft", "known_error": "On alloys and other crystals with few anions or none in our tests, it missed measured formation enthalpies by 0.05 eV per atom and volumes by 1.5% on average. Its competing phases and elements may have used any of our builds. Put on one zero, their energies agreed within 0.13 meV per atom in nine of ten, but about one magnetic run in fifty ended in another state."}, "notes": ["A learned potential took the relaxation's first steps, and DFT finished it. No distortion of lower symmetry was looked for, except any that an order of spins or orbitals brings, so the crystal may be unstable against one.", "The hull is built from a list of measured and predicted phases of these elements, in the same method. Most of those were relaxed by a learned potential and then loosely by DFT, which in a few left the potential's cell as it was.", "In our tests the cohesive energies of 22 transition metals missed by 0.4 eV per atom on average, and a compound carries its elements' errors in proportion.", "The states at the Fermi level are averaged over about 0.1 eV.", "A label such as Mg1 counts that element's sites, in the structure's order.", "The formation energy is relative to fcc Sr (ferromagnetic in r²SCAN, unlike the real metal; the moments lower that metal by about 8 meV per Sr atom), hcp Mg and fcc Ag."], "values": {"formation_energy_eV_per_atom": -0.171, "energy_above_hull_meV_per_atom": 56, "cohesive_energy_eV_per_atom": 2.36, "band_gap_eV": 0.0, "states_at_fermi_level_per_eV_per_atom": 0.52, "unenhanced_sommerfeld_coefficient_mJ_per_K2_per_mol_of_atoms": 1.22, "density_g_per_cm3": 4.64, "volume_Å3_per_atom": 25.19, "magnetic_order": "none", "dimensions_of_bonding": 3, "is_polar": false, "nearest_neighbours_Å": {"Mg–Ag": 2.72, "Sr–Ag": 3.56}, "neighbours": {"Sr": "8 Ag (4 at 3.56 and 4 at 3.64 Å) and 8 Mg (4 at 3.61 and 4 at 3.77 Å)", "Mg1": "4 Ag at 2.82 Å, 4 Mg at 3.36 Å and 4 Sr at 3.77 Å", "Mg2": "5 Ag (1 at 2.72 and 4 at 2.73 Å) and 4 Sr at 3.61 Å", "Ag1": "4 Mg at 2.73 Å, 4 Ag at 3.36 Å and 4 Sr at 3.56 Å [distorted cuboctahedron]", "Ag2": "5 Mg (1 at 2.72 and 4 at 2.82 Å), 1 Ag at 3.03 Å and 4 Sr at 3.64 Å"}, "lowest_mixture_of_other_formulas": [{"formula": "SrMg4Ag2", "space_group": "P4_2/mnm", "share_of_atoms": 0.467, "formation_energy_eV_per_atom": -0.2, "structure_is_from": "Alexandria"}, {"formula": "MgAg", "space_group": "Pm-3m", "share_of_atoms": 0.267, "formation_energy_eV_per_atom": -0.211, "structure_is_from": "the Materials Project"}, {"formula": "SrAg", "space_group": "Pnma", "share_of_atoms": 0.267, "formation_energy_eV_per_atom": -0.289, "structure_is_from": "the Materials Project"}], "energy_above_that_mixture_meV_per_atom": 56}, "structure": {"cell": {"a": 4.753, "c": 22.299}, "sites": [["Sr", "4e", 0, 0, 0.1311], ["Mg", "4c", 0, 0.5, 0], ["Mg", "4e", 0, 0, 0.3101], ["Ag", "4d", 0, 0.5, 0.25], ["Ag", "4e", 0, 0, 0.432]], "relaxed_in": "r²SCAN", "before_relaxation": {"source": "a calculated one from the Alexandria database", "space_group": "I4/mmm", "cell": {"a": 4.798, "c": 22.33}, "sites": [["Sr", "4e", 0, 0, 0.1306], ["Mg", "4c", 0, 0.5, 0], ["Mg", "4e", 0, 0, 0.3107], ["Ag", "4d", 0, 0.5, 0.25], ["Ag", "4e", 0, 0, 0.4322]]}}, "notes_on_the_results": {"notes": ["Another structure of this formula, one from OQMD in space group I4/mmm too but with its atoms arranged differently, lies 48 meV per atom below the crystal. That structure has a formation energy of −0.218 eV per atom and 24.9 Å³ per atom, and is listed with 5 atoms in its primitive cell. On its own mesh of k-points, that structure's gap is zero in r²SCAN.", "No lower state came from starting with parallel spins."]}, "run_times": {"relaxation_and_ground_state": ["The learned potential PET-MAD, first guess at the structure, which DFT may not use (10 atoms): 14 s on 4 vCPUs (AMD EPYC).", "r²SCAN single point, 5 runs (10 atoms): from 11 s (128 k-points, light settings) to 31 s (512 k-points) on 4 vCPUs (Intel Xeon), summing to 1.9 min.", "r²SCAN relaxation (10 atoms, 144 k-points, 5 steps): 28 s on 4 vCPUs (Intel Xeon).", "r²SCAN single point with band energies (10 atoms, 243 k-points, bands at 87 k-points): 7 s on 16 vCPUs (AMD EPYC).", "Together these used 12 vCPU-minutes."]}}